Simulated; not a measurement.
{"property": "how strain changes a hop's barrier", "host": "rock-salt TaC", "formula": "TaC", "defect": "an interstitial B", "symbol": "B_i", "method": "Plane-wave PAW DFT, in a supercell of 128 sites with 4×4×4 k-points, Methfessel–Paxton smearing of 0.2 eV and the defect's own symmetry, at 0 K and without vibrations, dispersion or spin–orbit coupling. The starts are the lowest form and the highest saddle of the lowest path for long-range travel that a search with elastic bands had found in r²SCAN, without strain and with an older build. PBEsol relaxed the atoms to 0.005 eV/Å without strain, and to 0.01 at each strain of the series. The saddle, to twice those forces, came from a minimum-mode search on 2×2×2 k-points that tested its curvature and order once but not its ends, and was mostly followed by relaxations across that mode and our own Newton steps along it. r²SCAN and RPBE each moved the atoms again, without strain. Each method has its own lattice and elastic constants, and its cutoff's middle is 390 eV in PBEsol, 450 eV in r²SCAN and 390 eV in RPBE. Each relaxed cell was searched for lower electronic states of that symmetry. A strained one starts from the unstrained structure and magnetic order, so another form may come lower under strain. Dipoles come from the stress less the perfect supercell's, averaged over the defect's own symmetry.", "known_error": "This kind missed its check against measurements. The main methods missed five measured migration volumes, all small and four of them in metals, by 93% of their mean size on average, and one in its sign. PBEsol came within 15% on average of ten activation volumes of diffusion in Cu, Ag, Au and Al, but those are mostly the vacancy's formation. Five interstitials' anisotropies at rest in bcc metals came within 4% on average, though four were measured only as one range. No compound or saddle's anisotropy was checked. The k-mesh suits the barrier and the migration volume, in which its error mostly cancels, but is coarse for each state's own relaxation volume and dipole. ", "definitions": "Strain and stress are positive in tension. The conventional cell's a lies along x and its b in the plane of x and y, and tensors are listed as xx, yy, zz, yz, xz and xy. The elastic dipole is minus the formation energy's slope in the strain, with the atoms' chemical potentials fixed. The relaxation volume is that energy's slope in the pressure, where 1 Å³ is 6.24 meV/GPa. It's the crystal's change of volume at a fixed number of sites. An atom's listed neighbours are only its nearest, and may leave out bonds that are over about a tenth longer. The barrier is the saddle's energy over the lowest form's, which needn't lie beside it, and leaves out the defect's formation. The migration dipole is the saddle's less the mean over the lowest form's orientations, and a positive migration volume means that pressure raises the barrier. Under biaxial strain the crystal is a film on the named plane with a free face, and under uniaxial stress a bar along the named direction with free sides, both by linear elasticity. Slopes are for the printed orientation under each equivalent plane or direction. The series takes at each sign the one that lowers the energy most, as if the defect could turn, and does so for the form and the saddle separately, so it gives the easiest copy of this hop, which needn't be enough for long-range travel. The barrier's slopes hold only while a strain splits the lowest form's orientations by less than kT.", "notes": ["Another form lay within 0.15 eV of the lowest, and could fall below it under strain.", "At a biaxial strain of -2% in PBEsol, the lowest form may have changed its form, as an atom moved 0.27 Å and its energy is 20 meV lower than the stresses account for."], "host_crystal": {"space_group": "Fm-3m", "a_b_c_Å": {"PBEsol": [4.439, 4.439, 4.439], "r²SCAN": [4.462, 4.462, 4.462], "RPBE": [4.495, 4.495, 4.495]}, "volume_per_atom_Å3": {"PBEsol": 10.93, "r²SCAN": 11.1, "RPBE": 11.36}, "bulk_modulus_GPa": {"PBEsol": 341, "r²SCAN": 336, "RPBE": 310}, "elastic_constants_in_PBEsol_GPa": {"C11": 774, "C12": 125, "C44": 185}}, "lowest_form": {"structure_in_PBEsol": {"point_group_within_0.04_Å": "3m", "in_words": "One B lies between the sites, with 3 C at 1.66 Å, 1 Ta at 2.07 Å and 3 Ta at 2.23 Å. The host's other largest moves are Ta by 0.42 Å.", "nearest_atoms_Å": ["B 0.00 0.00 0.00", "C 0.87 -1.11 -0.87", "C 0.87 0.87 1.11", "C -1.11 0.87 -0.87", "Ta 1.20 1.20 -1.20", "Ta -1.40 -1.40 -1.02", "Ta -1.40 1.02 1.40", "Ta 1.02 -1.40 1.40"]}, "Bader_charges_and_volumes_in_PBEsol": "B +0.78 e and 4.0 Å³; the perfect host's C -1.86 e and 10.9 Å³; the perfect host's Ta +1.86 e and 10.9 Å³", "elastic_dipole_eV": {"PBEsol": [15.6, 15.6, 15.6, -4.6, -4.6, 4.6], "r²SCAN": [15.9, 15.9, 15.9, -5.3, -5.3, 5.3], "RPBE": [15.4, 15.4, 15.4, -5.0, -5.0, 5.0]}, "relaxation_volume_Å3": {"PBEsol": 7.3, "r²SCAN": 7.6, "RPBE": 8.0}}, "saddle": {"structure_in_PBEsol": {"point_group_within_0.04_Å": "mmm", "in_words": "One B lies between the sites, with 2 C at 1.49 Å and 2 Ta at 2.00 Å. The host's other largest moves are Ta by 0.43 Å and Ta by 0.43 Å.", "nearest_atoms_Å": ["B 0.00 0.00 0.00", "C -1.05 0.00 1.05", "C 1.05 0.00 -1.05", "Ta -1.41 0.00 -1.41", "Ta 1.41 0.00 1.41"]}, "Bader_charges_and_volumes_in_PBEsol": "B +0.95 e and 4.0 Å³", "elastic_dipole_eV": {"PBEsol": [26.8, 10.4, 26.8, 0.0, 12.3, 0.0], "r²SCAN": [26.7, 11.7, 26.7, 0.0, 12.6, 0.0], "RPBE": [25.9, 11.1, 25.9, 0.0, 12.2, 0.0]}, "relaxation_volume_Å3": {"PBEsol": 10.0, "r²SCAN": 10.3, "RPBE": 10.8}}, "hop": {"largest_moves_between_its_ends": "B by (0.0, 1.9, 0.0) Å", "barrier_eV": {"PBEsol": 1.49, "r²SCAN": 1.28, "RPBE": 1.28}, "migration_dipole_eV": {"PBEsol": [11.2, -5.3, 11.2, 0.0, 12.3, 0.0], "r²SCAN": [10.8, -4.2, 10.8, 0.0, 12.6, 0.0], "RPBE": [10.4, -4.3, 10.4, 0.0, 12.2, 0.0]}, "migration_volume_Å3": {"PBEsol": 2.7, "r²SCAN": 2.8, "RPBE": 2.9}, "slopes_of_the_barrier": {"meV_per_%_of_biaxial_strain": {"(0 0 1), (1 0 0)": {"PBEsol": -23, "r²SCAN": -27, "RPBE": -24}, "(0 1 0)": {"PBEsol": -241, "r²SCAN": -231, "RPBE": -224}}, "meV_per_%_of_strain_under_uniaxial_stress": {"[1 0 0], [0 0 1]": {"PBEsol": -104, "r²SCAN": -98, "RPBE": -95}, "[0 1 0]": {"PBEsol": 84, "r²SCAN": 75, "RPBE": 75}}}, "classical_rates_with_an_assumed_prefactor_of_1e13_per_s": {"at_400_°C": {"log10_of_hops_per_s": {"PBEsol": 1.8, "r²SCAN": 3.4, "RPBE": 3.4}, "factor_at_1_GPa_of_pressure": {"PBEsol": 0.75, "r²SCAN": 0.74, "RPBE": 0.74}, "range_of_the_methods_in_decades": 1.6}}}, "agreement_of_the_methods": "Each of the defect's volumes and slopes has 3 methods. Of the 7 that aren't close to zero, they agree on every sign, and their range is a median 8% of the largest size.", "series_in_PBEsol": {"hydrostatic_pressure": {"volume_change_%": [-1.5, 0.0, 1.5], "pressure_GPa": [5.29, 0.0, -4.95], "lowest_form": {"mean_distance_from_B_to_its_3_nearest_C_Å": [1.659, 1.662, 1.665]}, "saddle": {"mean_distance_from_B_to_its_2_nearest_C_Å": [1.487, 1.491, 1.496]}, "barrier_eV": [1.579, 1.492, 1.407]}, "biaxial_strain_on_(0 0 1)_unless_another_is_named": {"strain_%": [-2.0, -1.0, 0.0, 1.0, 2.0], "stress_GPa": [-19.39, -9.12, 0.0, 8.07, 15.18], "volume_change_per_unit_strain": 1.68, "lowest_form": {"mean_distance_from_B_to_its_3_nearest_C_Å": [1.735, 1.659, 1.662, 1.665, 1.667]}, "saddle": {"plane": ["(0 0 1)", "(0 0 1)", null, "(0 1 0)", "(0 1 0)"], "mean_distance_from_B_to_its_2_nearest_C_Å": [1.488, 1.49, 1.491, 1.501, 1.51]}, "barrier_eV": [1.57, 1.514, 1.492, 1.279, 1.117]}, "uniaxial_stress_along_[1 0 0]_unless_another_is_named": {"strain_%": [-1.0, 0.0, 1.0], "stress_GPa": [-7.78, 0.0, 7.0], "volume_change_per_unit_strain": 0.72, "lowest_form": {"mean_distance_from_B_to_its_3_nearest_C_Å": [1.66, 1.662, 1.663]}, "saddle": {"direction": ["[0 1 0]", null, "[1 0 0]"], "mean_distance_from_B_to_its_2_nearest_C_Å": [1.494, 1.491, 1.496]}, "barrier_eV": [1.42, 1.492, 1.391]}}, "run_times": ["PBEsol relaxation and search for lower states of the perfect supercell, in the DFT code (128 atoms): 167 s on 32 vCPUs (AMD EPYC).", "PBEsol relaxation and search for lower states, in the DFT code, 2 runs (129 atoms): 426 to 2,099 s each on 32 vCPUs (AMD EPYC, Intel Xeon).", "PBEsol relaxations and searches for lower states under strain of the perfect supercell, in the DFT code, 5 runs (128 atoms): 523 to 2,803 s each on 32 vCPUs (AMD EPYC, Intel Xeon).", "PBEsol relaxations and searches for lower states under strain, in the DFT code, 3 runs (129 atoms): 1,545 to 3,133 s each on 32 vCPUs (AMD EPYC).", "PBEsol saddle search, in the DFT code (129 atoms): 1,529 s on 32 vCPUs (Intel Xeon).", "PBEsol saddle search and search for lower states, in the DFT code (129 atoms): 536 s on 32 vCPUs (AMD EPYC).", "PBEsol saddle searches and searches for lower states under strain, in the DFT code, 3 runs (129 atoms): 1,640 to 2,589 s each on 32 vCPUs (AMD EPYC, Intel Xeon).", "r²SCAN relaxation and search for lower states of the perfect supercell, in the DFT code (128 atoms): 275 s on 32 vCPUs (Intel Xeon).", "r²SCAN relaxation and search for lower states, in the DFT code (129 atoms): 1,536 s on 32 vCPUs (Intel Xeon).", "r²SCAN saddle search and search for lower states, in the DFT code (129 atoms): 752 s on 32 vCPUs (AMD EPYC).", "RPBE relaxation and search for lower states of the perfect supercell, in the DFT code (128 atoms): 136 s on 32 vCPUs (AMD EPYC).", "RPBE relaxation and search for lower states, in the DFT code (129 atoms): 849 s on 32 vCPUs (Intel Xeon).", "RPBE saddle search and search for lower states, in the DFT code (129 atoms): 807 s on 32 vCPUs (Intel Xeon)."]}